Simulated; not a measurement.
{"formula": "SrAu4Al", "space_group": "Cmcm", "property": "orbital make-up of the electronic states", "method": {"name": "r²SCAN, with Löwdin's projections of the states", "program": "our DFT code", "known_error": "In our tests on 61 crystals, our DFT code and VASP agreed within 0.05 eV on a centre and 1 point on a share nine times in ten, but another choice of orbitals often changes a share by 10 to 60% of itself, and typically moves a centre by 0.1 eV, or by 0.3 for an early metal's d and 0.7 for a metal's p."}, "notes": ["Our DFT code projects the states on free atoms' orbitals, made orthogonal by Löwdin's method, and our own script averages over energy, so counts and shares are approximate.", "A shell's centre is the mean energy of the middle 80% of its filled states, over all its element's atoms, and its marks are the means around their 10% and 90% points. Its count includes its share of the bonds, so a formally empty shell has one too.", "Energies are from the Fermi level, and states are counted down to −12 eV, or −17 for Al 3p. A shell may have gaps between its marks, so its centre is a mean and needn't be a level. Weight in a distant band can pull a mark far out, and the centre too.", "Densities of states are of both spins, and are converged to about 5%, except beside narrow peaks and in dips. Those at the Fermi level are averaged over about 0.1 eV, so beside a steep edge they take in its tail.", "The empty d shell of Sr is projected on for the shares, and not for the counts.", "The d shell of Sr is wide enough to take in part of the neighbours' states, so its weight at the Fermi level can be too high.", "These states are calculated without spin–orbit coupling, which would split Au 5d."], "caution": "Some of these results are doubtful; see the notes after them.", "structure": {"cell": {"a": 4.362, "b": 16.646, "c": 6.794}, "sites": [["Sr", "4c", 0, 0.3906, 0.25], ["Au", "4a", 0, 0, 0], ["Au", "4c", 0, 0.5774, 0.25], ["Au", "8f", 0, 0.1769, 0.0458], ["Al", "4c", 0, 0.7314, 0.25]], "relaxed_in": "r²SCAN", "starting_structure": "a calculated one from the Alexandria database"}, "values": {"filled_shells": {"Au 5d": {"electrons_per_atom": 9.7, "centre_eV": -4.6, "lower_mark_eV": -6.1, "upper_mark_eV": -3.1}, "Al 3p": {"electrons_per_atom": 2.5, "centre_eV": -3.78, "lower_mark_eV": -7.0, "upper_mark_eV": -0.4}}, "states_at_the_fermi_level_per_eV_per_atom": 0.29, "mean_states_per_eV_per_atom_in_ranges_from_the_fermi_level": {"−1.5 to 0 eV": 0.34, "−0.3 to 0 eV": 0.34, "0 to 0.3 eV": 0.28, "0 to 1.5 eV": 0.38}, "shares_at_the_fermi_level_percent": {"Al 3p": 26, "Sr 4d": 19, "Au 5d": 16, "the rest": 40}, "states_at_the_fermi_level_per_eV_per_atom_of_its_element": {"Sr 4d": 0.32, "Au 5d": 0.069, "Al 3p": 0.45}}, "ground_state": {"method": "r²SCAN", "program": "our DFT code", "energy_above_hull_meV_per_atom": 93, "magnetic_order": "none"}, "notes_on_the_results": {"notes": ["Within 1.5 eV of the Fermi level the density of states, per eV and atom and averaged over about 0.1 eV, is highest (0.46) at +1.20 eV. Within 1.5 eV of the Fermi level it is lowest (0.27) at +0.10 eV.", "The rest of the states lies in shells that aren't named, such as most elements' outer s, or in no orbital, as between the atoms. At the Fermi level it is so large that the named shells are a poor description. Most metals' empty p shells aren't projected on, so their neighbours' counts and shares take in part of that weight."]}, "run_times": {"this_property": ["Our DFT code, r²SCAN single point with density of states, 2 runs (12 atoms, 486 k-points, 2,560-point k-mesh for the density of states): 2.1 to 2.6 min each on 16 vCPUs (Intel Xeon).", "Of these, the runs added for the analysis of the shells (methods run: r²SCAN) used 42 vCPU-minutes.", "Of these, the runs added for the analysis of the Fermi level (methods run: r²SCAN) used 34 vCPU-minutes.", "A calculation may also rest on runs that weren't added for it."]}}